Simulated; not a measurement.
{"formula": "KPuO3", "space_group": "Pm-3m", "property": "Bader charges", "method": {"name": "r²SCAN+U (U = 1 eV on Pu), with Bader's analysis of the density", "program": "our DFT code", "known_error": "In our tests on over 100 crystals, our DFT code's and VASP's mean charges of an element differed by 0.01 e in the median, and by about 0.3 e at most, in perchlorates, where our DFT code's match a calculation with all the electrons."}, "notes": ["A Bader charge is not an oxidation state: in a salt it's usually smaller, and in an alloy it also counts how the atoms share the space.", "Our own script averages the atoms' charges, and gives any maximum of the density on a bond between two like atoms of a non-metal or metalloid to those atoms.", "The values leave out spin–orbit coupling.", "The remaining notes are on the crystal's structure and ground state.", "With spin–orbit coupling a gap in r²SCAN+U is usually too narrow, so it needn't be nearer the real one than the gap without.", "r²SCAN+U can choose the wrong magnetic order, or give one to a crystal that really has none."], "caution": "The crystal's structure or ground state is in some doubt; see the notes after the results.", "values": {"mean_charges_e": {"K": 0.85, "Pu": 2.64, "O": -1.16}, "mean_basin_volumes_Å3": {"K": 18.1, "Pu": 14.6, "O": 15.0}}, "structure": {"cell": {"a": 4.264}, "sites": [["K", "1a", 0, 0, 0], ["Pu", "1b", 0.5, 0.5, 0.5], ["O", "3c", 0, 0.5, 0.5]], "relaxed_in": "r²SCAN+U (U = 1 eV on Pu)", "starting_structure": "a calculated one from the Materials Project"}, "ground_state": {"method": "r²SCAN+U", "program": "our DFT code", "energy_above_hull_meV_per_atom": 31, "magnetic_order": "antiferromagnetic"}, "notes_on_the_results": {"notes": ["The remaining notes are on the crystal's structure and ground state.", "The ground state's moments on plutonium are the spins alone, without the orbital moments that spin–orbit coupling brings. The real moments on plutonium, and their order, may be quite different, or they may vanish."]}, "run_times": {"this_property": ["Our DFT code, r²SCAN+U single point with Bader charges (10 atoms, 6×6×6 k-mesh, spin-polarised): 37 s on 4 vCPUs (Intel Xeon)."]}}